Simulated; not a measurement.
{"formula": "Sn3Sb", "space_group": "C222", "property": "plasma frequency and Fermi velocity", "method": {"name": "r²SCAN+rVV10", "program": "The DFT code and BoltzTraP2 26.3.1", "known_error": "In our tests on 28 metals, its plasma frequencies missed the measured ones by 13% in the median and were mostly too high, most of all in the magnets Fe and FeSn, at 1.7 and 2.6 times the measured."}, "notes": ["BoltzTraP2 interpolated the bands from 2294 irreducible k-points. The sums over the Fermi surface are at 300 K, without spin–orbit coupling. The plasma frequency is Drude's, unscreened. All electrons are taken to have one mean free path λ, which isn't calculated. Correlations that make electrons heavier are left out."], "structure": {"cell": {"a": 3.163, "b": 8.358, "c": 8.338}, "sites": [["Sn", "2a", 0, 0, 0], ["Sn", "4k", 0.25, 0.25, 0.2466], ["Sb", "2c", 0.5, 0, 0.5]], "relaxed_in": "r²SCAN+rVV10", "starting_structure": "a calculated one from the Alexandria database"}, "values": {"plasma_frequency_eV": 8.46, "rms_fermi_velocity_1e5_m_per_s": 12.7, "resistivity_times_mean_free_path_1e-16_ohm_m2": 9.13, "lowest_plasma_frequency_eV": 8.03, "highest_plasma_frequency_eV": 8.71, "resistivity_times_mean_free_path_along_best_axis_1e-16_ohm_m2": 8.8, "resistivity_times_mean_free_path_along_worst_axis_1e-16_ohm_m2": 9.53}, "ground_state": {"method": "r²SCAN+rVV10", "program": "dft", "energy_above_hull_meV_per_atom": 83, "magnetic_order": "none"}, "notes_on_the_results": {"notes": ["The plasma frequency is 8.71 eV along c, 8.62 along b and 8.03 along a, with a root mean square of 8.46. On their own k-mesh, these sums have 0.47 states per eV and atom at the Fermi level.", "The resistivity times λ is 8.80 × 10⁻¹⁶ Ω m² along c, 9.10 along b and 9.53 along a, with a harmonic mean of 9.13."]}, "run_times": {"this_property": ["r²SCAN+rVV10 single point with band energies (4 atoms, 450 k-points, bands at 124 k-points): 25 s on 4 vCPUs (Intel Xeon).", "r²SCAN+rVV10 single point with band energies, 6 runs (4 atoms, 450 k-points): from 7 s (bands at 339 k-points) to 27 s (bands at 2,294 k-points) on 16 vCPUs (Intel Xeon), summing to 83 s.", "BoltzTraP2, band interpolation and Boltzmann transport, 4 runs (4 atoms, 6 bands): from 13 s (339 irreducible k-points) to 41 s (2,294 irreducible k-points) on 4 vCPUs (AMD EPYC), summing to 91 s.", "Together these used 30 vCPU-minutes."]}}